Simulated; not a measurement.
{"formula": "La2MgAl", "space_group": "Fm-3m", "property": "orbital make-up of the electronic states", "method": {"name": "r²SCAN, with Löwdin's projections of the states", "program": "our DFT code", "known_error": "In our tests on 61 crystals, our DFT code and VASP agreed within 0.05 eV on a centre and 1 point on a share nine times in ten, but another choice of orbitals often changes a share by 10 to 60% of itself, and typically moves a centre by 0.1 eV, or by 0.3 for an early metal's d and 0.7 for a metal's p."}, "notes": ["Our DFT code projects the states on free atoms' orbitals, made orthogonal by Löwdin's method, and our own script averages over energy, so counts and shares are approximate.", "A shell's centre is the mean energy of the middle 80% of its filled states, over all its element's atoms, and its marks are the means around their 10% and 90% points. Its count includes its share of the bonds, so a formally empty shell has one too.", "Energies are from the Fermi level, and states are counted down to −12 eV, or −17 for La 5d and Al 3p. A shell may have gaps between its marks, so its centre is a mean and needn't be a level. Weight in a distant band can pull a mark far out, and the centre too.", "Densities of states are of both spins, and are converged to about 5%, except beside narrow peaks and in dips. Those at the Fermi level are averaged over about 0.1 eV, so beside a steep edge they take in its tail.", "The rest of the states lies in shells that aren't named, such as most elements' outer s, or in no orbital, as between the atoms. Most metals' empty p shells aren't projected on, so their neighbours' counts and shares take in part of that weight.", "The d shell of La is wide enough to take in part of the neighbours' states, so its weight in the filled states and at the Fermi level can be too high.", "The f shell of La is empty in the free atom, so its count is mixed in from other states, and its weight in the filled states and at the Fermi level depends much on the projection."], "values": {"filled_shells": {"La 5d": {"electrons_per_atom": 2.5, "centre_eV": -1.38, "lower_mark_eV": -3.7, "upper_mark_eV": -0.2}, "La 4f": {"electrons_per_atom": 0.1, "centre_eV": -0.8, "lower_mark_eV": -2.3, "upper_mark_eV": -0.1}, "Al 3p": {"electrons_per_atom": 2.3, "centre_eV": -1.27, "lower_mark_eV": -2.8, "upper_mark_eV": -0.3}}, "states_at_the_fermi_level_per_eV_per_atom": 0.74, "mean_states_per_eV_per_atom_in_ranges_from_the_fermi_level": {"−1.5 to 0 eV": 0.94, "−0.3 to 0 eV": 0.88, "0 to 0.3 eV": 0.61, "0 to 1.5 eV": 0.99}, "shares_at_the_fermi_level_percent": {"La 5d": 72, "Al 3p": 9, "La 4f": 6, "the rest": 13}, "states_at_the_fermi_level_per_eV_per_atom_of_its_element": {"La 5d": 1.06, "La 4f": 0.095, "Al 3p": 0.25}}, "structure": {"cell": {"a": 7.763}, "sites": [["La", "8c", 0.25, 0.25, 0.25], ["Mg", "4a", 0, 0, 0], ["Al", "4b", 0.5, 0.5, 0.5]], "relaxed_in": "r²SCAN", "starting_structure": "a calculated one from the Materials Project"}, "ground_state": {"method": "r²SCAN", "program": "our DFT code", "energy_above_hull_meV_per_atom": 24, "magnetic_order": "none"}, "notes_on_the_results": {"notes": ["Within 1.5 eV of the Fermi level the density of states, per eV and atom and averaged over about 0.1 eV, is highest (2.08) at +1.00 eV. Within 1.5 eV of the Fermi level it is lowest (0.32) at +0.60 eV."]}, "run_times": {"this_property": ["Our DFT code, r²SCAN single point with density of states (4 atoms, 8×8×8 k-mesh, 15×15×15 k-mesh for the density of states): 13 s on 4 vCPUs (AMD EPYC)."]}}